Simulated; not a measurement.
{"fragment": "CHCCCHCHC", "formula": "C6H3", "face": "IrAl(110)", "about": "Part of a network of reactions for the thermal atomic layer deposition of IrAl on itself. The slab was cut from the crystal at rev-vdW-DF2's lattice (a = 3.006 Å), and is 6.5 Å thick, with its lowest 50% of atoms held and Al and Ir outermost. In rev-vdW-DF2 it had the lowest surface energy, by only 1 to 3%, of 8 endings of 5 low-index faces that aren't polar, each in its smallest cell, at chemical potentials midway between those of the film's equilibria with its two neighbouring solids. In rev-vdW-DF2's tests of this slab with Cl, CO and an adatom, a finer k-mesh than the energies' moved an energy of adsorption by up to 0.04 eV (2.2%), a wider cell (where the site was the same) by 0.02 eV (1.0%), and more held layers by 0.08 eV (4.1%), where the percentages are of those energies' mean size.", "method": "Plane-wave PAW DFT. rev-vdW-DF2 made the structures and vibrations, from starts that learned potentials proposed, and r²SCAN+rVV10, optB88-vdW and RPBE are single points on those structures. optB88-vdW is close kin to rev-vdW-DF2, so their agreement shows little, and RPBE has no dispersion, so it binds large fragments too weakly. A star marks what is adsorbed. Each fragment is alone in its cell on a clean face, where a film that grows is crowded and rough. Energies are electronic, with no zero-point energy unless they say so. The slab is Al32Ir32, with its lowest 32 atoms held, in a cell of 1.02 nm² by 22.5 Å, with a dipole correction. Its k-mesh is 2×2 shifted for structures and 3×3 for energies, which are extrapolated from a Gaussian smearing of 0.2 eV. Each energy had a search for lower electronic states. rev-vdW-DF2's also tested for a magnet, and the other methods have spin only where it found one. Free molecules and solids were relaxed in rev-vdW-DF2 too, in cells and meshes of their own, and each method has one cutoff for them and the slab. Atoms count as bonded within 1.22 times the sum of their covalent radii plus 0.1 Å, and hollows of different stacking aren't told apart. Wavenumbers are with the slab held still, so by the reduced mass the stretch of a bond to one of its atoms is too low, by up to about half where that atom is much the lighter.", "search": "The learned potential PET-MAD relaxed 112 starts, which were made by docking it at random sites. It then tried 96 changes to the lowest. Another learned potential relaxed 144 more starts. DFT relaxed 5 of the proposed structures.", "known_errors": ["Against 9 binding energies of H, O and small molecules on Ru, Rh and Ir, derived from measurements, the mean absolute error was 0.33 eV (29% of the mean size) in rev-vdW-DF2, 0.49 (43%) in r²SCAN+rVV10, 0.33 (29%) in optB88-vdW and 0.29 (25%) in RPBE. In rev-vdW-DF2, all of them were too strong. RPBE's error is mostly that of NH₃ and two alkanes, which it binds too weakly or not at all. In rev-vdW-DF2, 7 differences between them of over 0.2 eV (0.61 on average) were 25% off, and 100% had the right sign. So rev-vdW-DF2 missed our pass mark (0.2 eV and 25%, with differences under 50% off and 85% right in sign). Trends between faces are barely tested. No measured case had a halogen, a precursor or a large ligand, or was on Mo or a compound.", "A random 75 early fragments were searched again, about three times as hard and from another seed. In rev-vdW-DF2 that found a state over 0.1 eV lower (3% of a mean formation energy) in 6 of them, by at most 0.8 eV. The larger ones among them had had about 50 to 65 starts on PET-MAD, where later ones have 112."], "first_starts_that_became_something_else_on_PET-MAD": {"cyclo[CCCHCCHCH]*": 4, "cyclo[C(CH)CCHCHC]*": 2, "cyclo[CCH(CCCH)CH]*": 2, "CHCCHCCCH*": 2, "others": 3}, "formation_energy_eV": {"reaction": "6 CH4(g) → CHCCCHCHC* + 10.5 H2(g)", "rev-vdW-DF2": 7.98, "r²SCAN+rVV10": 8.69, "optB88-vdW": 8.08, "RPBE": 9.79, "range": "1.81 eV, 21% of their mean size (0.71 eV without RPBE)", "signs": "agree"}, "in_rev-vdW-DF2": {"bonded": "C to 2 Al and 2 Ir; C to 1 Ir; C to 2 Al and 1 Ir (×2)", "bonds_to_the_slab_Å": {"C1–Al(s)": [2.06, 2.06], "C1–Ir(s)": [2.21, 2.34], "C6–Ir(s)": [2.06], "C7–Ir(s)": [2.19], "C7–Al(s)": [2.33, 2.33], "C8–Ir(s)": [2.09], "C8–Al(s)": [2.34, 2.35]}, "own_bonds_Å": {"C1–C2": 1.41, "C2–H3": 1.09, "C2–C4": 1.41, "C4–H5": 1.09, "C4–C6": 1.37, "C6–C7": 1.34, "C7–C8": 1.39, "C8–H9": 1.1}, "bader_charge_e": -1.95, "bader_charges_e": {"C1": -1.07, "C2": 0.01, "H3": 0.05, "C4": 0.06, "H5": 0.06, "C6": -0.17, "C7": -0.53, "C8": -0.42, "H9": 0.08}, "work_function_eV": {"clean": 5.22, "with_it": 4.3}, "d_band_centre_of_the_bonded_atoms_when_clean_eV": -1.69, "largest_move_of_a_slab_atom_Å": 0.27, "wavenumbers_cm-1": "101 196 212 255 313 325 374 375 444 510 522 589 700 753 783 860 882 1064 1087 1154 1228 1373 1402 1717 2997 3054 3079", "poses_and_their_eV_above_it_on_the_structures_mesh": [["C to 2 Al and 2 Ir; C to 1 Ir; C to 2 Al and 1 Ir (×2)", 0.0], ["C to 1 Al and 2 Ir; C to 1 Al and 1 Ir (×3)", 0.04], ["C to 1 Al and 2 Ir; C to 1 Al and 1 Ir (×2); C to 2 Al and 1 Ir", 0.08], ["C to 1 Al and 2 Ir; C to 1 Ir; C to 2 Al and 1 Ir; C to 1 Al and 1 Ir (×2)", 0.11]], "structure_Å": "C1 0.00 0.00 0.98; C2 0.15 -0.10 2.38; H3 -0.56 0.40 3.04; C4 1.22 -0.85 2.90; H5 1.39 -0.98 3.97; C6 2.04 -1.44 1.97; C7 3.04 -2.15 1.43; C8 4.17 -2.95 1.40; H9 4.55 -3.22 2.40; Al(s) 1.13 1.36 -0.06; Al(s) -0.91 -1.52 -0.06; Ir(s) 1.72 -1.21 -0.05; Ir(s) -1.52 1.07 -0.20; Al(s) 2.62 -3.86 -0.10; Al(s) 4.51 -1.18 -0.10; Ir(s) 5.29 -3.74 -0.18"}, "run_times": ["a search for a fragment's poses with the learned potential PET-MAD (73 atoms): 395 s on 16 vCPUs (AMD EPYC).", "relaxations with a learned potential, and not DFT (73 atoms): 19 s on one shared H100.", "rev-vdW-DF2 relaxation of a slab, 6 runs (64 to 73 atoms): 18 to 216 s each on 16 vCPUs (AMD EPYC, Intel Xeon).", "rev-vdW-DF2 single point on a slab, with a search for lower electronic states, 4 runs (64 to 73 atoms): 18 to 235 s each on 16 vCPUs (AMD EPYC, Intel Xeon).", "r²SCAN+rVV10 single point on a slab, with a search for lower electronic states, 2 runs (64 to 73 atoms): 67 to 92 s each on 16 vCPUs (AMD EPYC).", "optB88-vdW single point on a slab, with a search for lower electronic states, 2 runs (64 to 73 atoms): 24 to 57 s each on 16 vCPUs (AMD EPYC, Intel Xeon).", "RPBE single point on a slab, with a search for lower electronic states, 2 runs (64 to 73 atoms): 18 to 24 s each on 16 vCPUs (AMD EPYC).", "rev-vdW-DF2 force constants of an adsorbate by finite differences in the DFT code, 2 runs (73 atoms): 213 to 272 s each on 16 vCPUs (AMD EPYC)."]}